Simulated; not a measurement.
{"formula": "LaRu2PdGa4", "space_group": "R-3m", "property": "relaxed structure and formation energy", "method": {"name": "r²SCAN", "program": "dft", "known_error": "On alloys and other crystals with few anions or none in our tests, it missed measured formation enthalpies by 0.05 eV per atom and volumes by 1.5% on average. Its competing phases and elements may have used any of our builds. Put on one zero, their energies agreed within 0.13 meV per atom in nine of ten, but about one magnetic run in fifty ended in another state."}, "notes": ["A learned potential took the relaxation's first steps, and DFT finished it. No distortion of lower symmetry was looked for, except any that an order of spins or orbitals brings, so the crystal may be unstable against one.", "The hull is built from a list of measured and predicted phases of these elements, in the same method. Most of those were relaxed by a learned potential and then loosely by DFT, which in a few left the potential's cell as it was.", "In our tests the cohesive energies of 22 transition metals missed by 0.4 eV per atom on average, and a compound carries its elements' errors in proportion.", "The states at the Fermi level are averaged over about 0.1 eV.", "A label such as Ga1 counts that element's sites, in the structure's order.", "Our list of phases has no other structure of this formula, so none was compared."], "values": {"formation_energy_eV_per_atom": -0.504, "energy_above_hull_meV_per_atom": 102, "cohesive_energy_eV_per_atom": 4.5, "band_gap_eV": 0.0, "states_at_fermi_level_per_eV_per_atom": 0.53, "unenhanced_sommerfeld_coefficient_mJ_per_K2_per_mol_of_atoms": 1.26, "density_g_per_cm3": 8.61, "volume_Å3_per_atom": 17.51, "magnetic_order": "none", "dimensions_of_bonding": 3, "is_polar": false, "nearest_neighbours_Å": {"Pd–Ga": 2.55, "Ru–Ga": 2.55, "La–Ga": 3.12}, "neighbours": {"La": "8 Ga (6 at 3.12 and 2 at 3.48 Å)", "Ru": "7 Ga (3 at 2.55, 3 at 2.61 and 1 at 2.66 Å) and 3 Pd at 2.97 Å", "Pd": "8 Ga (2 at 2.55 and 6 at 2.65 Å) and 6 Ru at 2.97 Å", "Ga1": "4 Ru (3 at 2.55 and 1 at 2.66 Å), 3 Pd at 2.65 Å, 6 Ga (3 at 2.91 and 3 at 3.16 Å) and 1 La at 3.48 Å", "Ga2": "1 Pd at 2.55 Å, 3 Ru at 2.61 Å, 3 Ga at 2.91 Å and 3 La at 3.12 Å"}, "shortest_distances_of_other_pairs_Å": {"La–Ru": 3.73}, "lowest_mixture_of_other_formulas": [{"formula": "Ru2PdGa3", "space_group": "Cmmm", "share_of_atoms": 0.469, "formation_energy_eV_per_atom": -0.494, "structure_is_by_analogy": true}, {"formula": "LaRuGa2", "space_group": "Pnma", "share_of_atoms": 0.375, "formation_energy_eV_per_atom": -0.643, "structure_is_from": "OQMD"}, {"formula": "La2Pd3Ga5", "space_group": "Ibam", "share_of_atoms": 0.156, "formation_energy_eV_per_atom": -0.854, "structure_is_from": "Alexandria"}], "energy_above_that_mixture_meV_per_atom": 102}, "structure": {"cell": {"a": 4.253, "c": 26.832}, "sites": [["La", "3a", 0, 0, 0], ["Ru", "6c", 0, 0, 0.2287], ["Pd", "3b", 0, 0, 0.5], ["Ga", "6c", 0, 0, 0.1297], ["Ga", "6c", 0, 0, 0.405]], "relaxed_in": "r²SCAN", "before_relaxation": {"source": "a calculated one from the Alexandria database", "space_group": "R-3m", "cell": {"a": 4.295, "c": 26.799}, "sites": [["La", "3a", 0, 0, 0], ["Ru", "6c", 0, 0, 0.2294], ["Pd", "3b", 0, 0, 0.5], ["Ga", "6c", 0, 0, 0.1295], ["Ga", "6c", 0, 0, 0.4032]]}}, "notes_on_the_results": {"notes": ["The formation energy is relative to double hcp La, hcp Ru, fcc Pd (ferromagnetic in r²SCAN, unlike the real metal; the moments lower that metal by about 10 meV per Pd atom) and α-Ga.", "No lower state came from starting with parallel or opposed spins."]}, "run_times": {"relaxation_and_ground_state": ["The learned potential PET-MAD, first guess at the structure, which DFT may not use (8 atoms): 11 s on 4 vCPUs (AMD EPYC).", "r²SCAN single point, 9 runs: from 17 s (8 atoms, 256 k-points, light settings) to 57 s (16 atoms, 128 k-points, spin-polarised, light settings) on 4 vCPUs (Intel Xeon), summing to 5.0 min.", "r²SCAN single point, 2 runs (16 atoms, 128 k-points, spin-polarised, light settings): 13 to 30 s each on 16 vCPUs.", "r²SCAN relaxation (8 atoms, 338 k-points, 5 steps): 9 s on 16 vCPUs (AMD EPYC).", "r²SCAN single point with band energies (8 atoms, 392 k-points, bands at 180 k-points): 6 s on 16 vCPUs (AMD EPYC).", "Together these used 36 vCPU-minutes."]}}